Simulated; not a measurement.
{"formula": "Lu2Co2Pb", "space_group": "Cmmm", "property": "band gap", "method": {"name": "HSE06, without phonons or spin–orbit coupling", "program": "dft", "known_error": "In our tests HSE06 closed several narrow gaps, of up to 0.3 eV, and an optical one of 0.75 eV. A zero can also be false where the real crystal has a lower symmetry."}, "notes": ["The remaining notes are on the crystal's structure and ground state.", "r²SCAN puts the magnetic metals Cr, Fe and Co too low in energy beside many of their compounds, so one that has been made can seem unstable, most of all where that element is among its competing phases.", "r²SCAN can give a metal moments that are too large, or that the real one lacks, and can choose the wrong order."], "values": {"band_gap_eV": 0.0}, "structure": {"cell": {"a": 3.79, "b": 13.811, "c": 3.855}, "sites": [["Lu", "4i", 0, 0.1396, 0], ["Co", "4j", 0, 0.2919, 0.5], ["Pb", "2c", 0.5, 0, 0.5]], "relaxed_in": "r²SCAN", "starting_structure": "a calculated one, made by putting other elements into a structure from the Materials Project or the Crystallography Open Database and relaxing it with the learned potential PET-OMat"}, "ground_state": {"method": "r²SCAN", "program": "dft", "energy_above_hull_meV_per_atom": 24, "band_gap_eV": 0.0, "band_gap_with_spin_orbit_eV": 0.0, "magnetic_order": "antiferromagnetic"}, "run_times": {"this_property": ["HSE06 single point with band energies (10 atoms, 80 k-points, bands at 7 k-points, spin-polarised): 2.9 min on 16 vCPUs (Intel Xeon).", "HSE06 single point (10 atoms, 80 k-points, spin-polarised): 31 s on 16 vCPUs (AMD EPYC).", "Together these used 55 vCPU-minutes."]}}